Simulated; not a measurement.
{"material": "amorphous Tb₂O₃ on monolayer WSe₂", "family": "amorphous insulators on monolayer channels", "design": {"channel": "WSe2", "host": "Tb", "guest": null, "share": 0.1, "nitrogen": 0}, "what": "one periodic stack of partly crystallised Tb₂O₃ and monolayer WSe₂, with two interfaces", "formula": "Tb46W12H8O73Se24", "method": "A stack is periodic, with one perfect trigonal prismatic sheet of 12 formula units between the two faces of a film of the insulator. The film was melted and quenched alone by the learned potential PET-MAD, with every mass set to 25 u, and four hydrogens on each face, which extra anions balance (two H₂O in an oxide). Restraints kept it within 21 Å, the anions apart, and each hydrogen on an anion near its face. That potential, with D3's dispersion, laid the sheet on the film and set the stack's height. Then r²SCAN+rVV10 relaxed its atoms for up to about eight steps at Γ, and r²SCAN at one other k-point lined up the sheet and the film's middle by the potentials at their atoms. The insulator's edges are medians over 6 cells of the glass alone, which PET-MAD quenched and r²SCAN relaxed. They are from PBE0 with 1/ε∞ of exact exchange, in one snapshot of PET-MAD's zero-point and 300 K vibrations. The sheet is cut from the 2H crystal, as r²SCAN+rVV10 relaxes that. Its edges are the free sheet's in HSE06, each moved as spin–orbit coupling moves r²SCAN's. The code is our DFT code, but for the crystal, the spin–orbit shifts and the glass's ε∞, which are VASP's.", "check_against_measurements": {"summary": "This method failed its check, against 20 barriers for holes by photoemission on MoS₂ and WS₂ of one or more layers. A change of insulator was 1.31 eV off (root mean square), where 0.5 was allowed and predicting no change gives 1.28. The values were 1.0 eV off, and the worst, one each of TiO₂ and ZnO, 2.5 eV. Three changes of channel on silica were 0.95 eV off, against 0.57. Six conduction edges by internal photoemission were from 0.4 eV too low to 1.4 eV too high. These figures are from before hydrogen was tethered to the anions in the melt. The channel's gap, which the barrier for electrons subtracts, is unchecked, as are the density, the permittivity and the bonds.", "properties": {}}, "known_limit": "Where our DFT code holds a lanthanide's 4f shell in the core, it uses pslibrary's PAW files with an added f projector. That projector was set by agreement with VASP, so a repeat in VASP isn't wholly independent.", "caveats": ["The barriers rest on the dipoles of the film's faces, which the potential and the assumed amount of hydrogen set, and the standard errors leave that out. The potential feels no long-range field, and nothing keeps a film unpolarised. So a stack's barriers are for the film's middle, between faces whose own can differ by 2 eV. An insulator that is grown on a sheet may meet it quite differently, and its screening of the sheet's gap isn't included.", "A stack has a gap if r²SCAN gives it over 0.3 eV at its one k-point. The others are averaged in, and the mean is unsound if they are the majority.", "The learned potential treated Tb as Y. DFT has Tb with its 4f shell in the core, so the edges leave out any 4f levels.", "By our own rule, a cell is partly crystallised if its cations' strongest Bragg peak is over half a perfect crystal's. Glassy ones have 0.15 to 0.4 of it, and some lie between.", "The hybrid's gaps of these glasses can miss those of real films by about 2 eV either way. Silica's is 9.9 eV against a measured 8.9 (Afanas'ev and Stesmans, 2000).", "The quick quench leaves defects in some films, such as molecules of water, or silicon with under four anions."], "this_stack": {"electron_barrier_ev": 3.024, "hole_barrier_ev": 0.371, "r2scan_gap_at_one_k_point_ev": 1.311}, "mean_of_all_stacks": {"electron_barrier_ev": 2.622, "hole_barrier_ev": 0.774, "percent_with_a_gap": 100.0}, "partly_crystallised": true, "strongest_bragg_peak_of_the_cations": 0.66, "closest_pair_across_without_hydrogen": {"atoms": "Se–O", "angstrom": 2.98}, "hydrogens_on_no_anion": 0, "oxygens_with_two_or_more_hydrogens": 0, "quench_ps": 13.8, "structure_from_learned_potential": {"lattice_angstrom": [[11.424, 0.0, 0.0], [-5.712, 9.894, 0.0], [0.0, 0.0, 24.47]], "sites_fractional": [["W", 0.1915, 0.6776, 0.0524], ["Se", 0.8557, 0.3418, 0.9857], ["Se", 0.8558, 0.345, 0.1224], ["W", 0.3556, 0.0112, 0.0538], ["Se", 0.0227, 0.6773, 0.9849], ["Se", 0.0225, 0.679, 0.1163], ["W", 0.1892, 0.177, 0.0547], ["Se", 0.8559, 0.8454, 0.9849], ["Se", 0.858, 0.8443, 0.1218], ["W", 0.3553, 0.5096, 0.0546], ["Se", 0.0231, 0.1769, 0.9865], ["Se", 0.0228, 0.1772, 0.123], ["W", 0.5238, 0.8468, 0.0548], ["Se", 0.189, 0.5084, 0.9859], ["Se", 0.1883, 0.5116, 0.1216], ["W", 0.5234, 0.3448, 0.0547], ["Se", 0.1912, 0.0136, 0.9848], ["Se", 0.1884, 0.0095, 0.1222], ["W", 0.6938, 0.6776, 0.054], ["Se", 0.3562, 0.3436, 0.9868], ["Se", 0.3562, 0.3443, 0.123], ["W", 0.8568, 0.0109, 0.0546], ["Se", 0.5258, 0.6804, 0.9886], ["Se", 0.5265, 0.6778, 0.1205], ["W", 0.6896, 0.1777, 0.0546], ["Se", 0.3584, 0.8453, 0.9855], ["Se", 0.3544, 0.8436, 0.1217], ["W", 0.8534, 0.508, 0.0527], ["Se", 0.5234, 0.1783, 0.9865], ["Se", 0.5218, 0.1769, 0.1223], ["W", 0.0235, 0.8479, 0.0521], ["Se", 0.6879, 0.5096, 0.9851], ["Se", 0.6913, 0.5105, 0.1226], ["W", 0.0218, 0.3428, 0.0545], ["Se", 0.69, 0.0113, 0.9866], ["Se", 0.6902, 0.0115, 0.1231], ["O", 0.377, 0.9035, 0.6713], ["Tb", 0.8884, 0.6888, 0.662], ["O", 0.5011, 0.6811, 0.7787], ["O", 0.4168, 0.5697, 0.8766], ["Tb", 0.9392, 0.4392, 0.3829], ["Tb", 0.0634, 0.6985, 0.5494], ["Tb", 0.4828, 0.1779, 0.3135], ["Tb", 0.6506, 0.7508, 0.6086], ["O", 0.6756, 0.176, 0.501], ["Tb", 0.8453, 0.8369, 0.7826], ["O", 0.2587, 0.0626, 0.3103], ["Tb", 0.1224, 0.465, 0.7742], ["O", 0.9865, 0.9035, 0.2573], ["O", 0.4762, 0.9718, 0.3538], ["O", 0.2664, 0.3817, 0.77], ["Tb", 0.5758, 0.0823, 0.6391], ["O", 0.7119, 0.9408, 0.2999], ["O", 0.9191, 0.3426, 0.7409], ["Tb", 0.1285, 0.7873, 0.7886], ["O", 0.2558, 0.4302, 0.2935], ["O", 0.7103, 0.5753, 0.8291], ["O", 0.9627, 0.0939, 0.4914], ["O", 0.7914, 0.4756, 0.6934], ["Tb", 0.2726, 0.4602, 0.3869], ["O", 0.2421, 0.6826, 0.7439], ["O", 0.1131, 0.1053, 0.6339], ["O", 0.6916, 0.0327, 0.7082], ["O", 0.0404, 0.9188, 0.8265], ["Tb", 0.0343, 0.9795, 0.5433], ["O", 0.0887, 0.8594, 0.6103], ["O", 0.1978, 0.2366, 0.3791], ["O", 0.2538, 0.6918, 0.5602], ["O", 0.7292, 0.9267, 0.8271], ["O", 0.0312, 0.6148, 0.6397], ["Tb", 0.5747, 0.7066, 0.4296], ["Tb", 0.9156, 0.3922, 0.6487], ["O", 0.6484, 0.9201, 0.4607], ["O", 0.9325, 0.4004, 0.2881], ["O", 0.1699, 0.4557, 0.6685], ["Tb", 0.4517, 0.8118, 0.5218], ["Tb", 0.6091, 0.422, 0.4116], ["Tb", 0.4667, 0.4526, 0.8129], ["O", 0.1544, 0.8602, 0.3888], ["Tb", 0.7581, 0.3815, 0.5259], ["O", 0.942, 0.6447, 0.3389], ["O", 0.0291, 0.6527, 0.2374], ["O", 0.4191, 0.1111, 0.5951], ["O", 0.4552, 0.9229, 0.8089], ["O", 0.5857, 0.0921, 0.2526], ["Tb", 0.977, 0.1431, 0.404], ["O", 0.5498, 0.6776, 0.5278], ["O", 0.2272, 0.0791, 0.4951], ["O", 0.0199, 0.2561, 0.8343], ["O", 0.957, 0.0612, 0.7525], ["O", 0.3927, 0.395, 0.6235], ["O", 0.6013, 0.9398, 0.5837], ["O", 0.159, 0.5646, 0.3594], ["Tb", 0.2264, 0.0694, 0.4061], ["O", 0.3973, 0.665, 0.232], ["Tb", 0.3905, 0.5058, 0.6983], ["Tb", 0.2438, 0.6807, 0.6514], ["O", 0.0907, 0.6516, 0.4584], ["O", 0.0637, 0.3652, 0.4284], ["O", 0.8104, 0.1951, 0.3794], ["O", 0.7044, 0.6372, 0.2682], ["Tb", 0.8121, 0.8295, 0.3195], ["Tb", 0.8975, 0.0337, 0.6651], ["O", 0.9684, 0.4654, 0.5503], ["O", 0.6996, 0.5851, 0.6094], ["Tb", 0.4894, 0.8398, 0.7291], ["O", 0.8381, 0.9295, 0.5847], ["Tb", 0.1562, 0.1285, 0.7968], ["Tb", 0.8165, 0.1703, 0.2918], ["Tb", 0.4317, 0.1286, 0.5089], ["O", 0.2344, 0.3915, 0.5311], ["Tb", 0.1448, 0.5047, 0.4979], ["Tb", 0.2596, 0.0219, 0.6557], ["O", 0.4628, 0.19, 0.4065], ["O", 0.8098, 0.4783, 0.4424], ["O", 0.3472, 0.6503, 0.4505], ["O", 0.7946, 0.8161, 0.6903], ["Tb", 0.1603, 0.5579, 0.2736], ["Tb", 0.5253, 0.7948, 0.8511], ["O", 0.939, 0.7124, 0.7497], ["O", 0.7099, 0.2956, 0.6112], ["O", 0.0264, 0.5731, 0.817], ["Tb", 0.9411, 0.7279, 0.4238], ["Tb", 0.4469, 0.4597, 0.5303], ["Tb", 0.1597, 0.3057, 0.6088], ["Tb", 0.5862, 0.3811, 0.6558], ["O", 0.9878, 0.1567, 0.3053], ["Tb", 0.1947, 0.2119, 0.2895], ["Tb", 0.8126, 0.5214, 0.2766], ["O", 0.433, 0.3309, 0.2806], ["Tb", 0.4541, 0.1178, 0.7822], ["Tb", 0.4833, 0.5406, 0.2746], ["Tb", 0.1221, 0.8381, 0.3002], ["O", 0.4814, 0.6745, 0.3428], ["O", 0.9501, 0.7804, 0.509], ["O", 0.9248, 0.2085, 0.6124], ["O", 0.5383, 0.4586, 0.7305], ["O", 0.6902, 0.25, 0.8157], ["O", 0.509, 0.1851, 0.7018], ["O", 0.5574, 0.3569, 0.5063], ["Tb", 0.277, 0.7701, 0.4005], ["Tb", 0.4949, 0.8554, 0.2899], ["Tb", 0.8171, 0.1336, 0.7842], ["O", 0.4619, 0.6999, 0.6585], ["O", 0.7269, 0.6695, 0.3949], ["O", 0.4043, 0.9383, 0.4697], ["Tb", 0.7913, 0.0704, 0.5355], ["O", 0.3767, 0.2323, 0.826], ["Tb", 0.8289, 0.4825, 0.7786], ["O", 0.2387, 0.0113, 0.7488], ["O", 0.4566, 0.4806, 0.4347], ["O", 0.9691, 0.9402, 0.3845], ["O", 0.272, 0.7768, 0.295], ["Tb", 0.6083, 0.0675, 0.4214], ["O", 0.681, 0.3632, 0.3341], ["H", 0.4041, 0.6821, 0.1934], ["H", 0.0429, 0.6789, 0.1995], ["H", 0.5787, 0.1069, 0.2141], ["H", 0.9504, 0.8746, 0.2211], ["H", 0.6822, 0.2502, 0.8549], ["H", 0.0177, 0.2668, 0.8732], ["H", 0.7356, 0.5902, 0.8671], ["H", 0.3839, 0.5315, 0.9121]]}, "structure_after_r2scan": {"lattice_angstrom": [[11.424, 0.0, 0.0], [-5.712, 9.894, 0.0], [0.0, 0.0, 24.47]], "sites_fractional": [["W", 0.2371, 0.7344, 0.0442], ["Se", 0.9025, 0.399, 0.9761], ["Se", 0.9021, 0.4004, 0.1139], ["W", 0.4023, 0.066, 0.0446], ["Se", 0.0697, 0.734, 0.9755], ["Se", 0.0708, 0.7364, 0.1106], ["W", 0.2376, 0.2329, 0.0457], ["Se", 0.9028, 0.9007, 0.975], ["Se", 0.9041, 0.9002, 0.1132], ["W", 0.4022, 0.5658, 0.0456], ["Se", 0.0703, 0.2328, 0.9777], ["Se", 0.069, 0.2321, 0.1136], ["W", 0.5706, 0.9021, 0.0451], ["Se", 0.2341, 0.565, 0.9778], ["Se", 0.2337, 0.5667, 0.1131], ["W", 0.5696, 0.4001, 0.0458], ["Se", 0.2371, 0.0682, 0.9756], ["Se", 0.2361, 0.0655, 0.1134], ["W", 0.7394, 0.7348, 0.0447], ["Se", 0.4033, 0.3991, 0.9779], ["Se", 0.4033, 0.4004, 0.1145], ["W", 0.902, 0.065, 0.0449], ["Se", 0.5703, 0.7339, 0.9779], ["Se", 0.5727, 0.735, 0.1125], ["W", 0.7369, 0.2337, 0.0451], ["Se", 0.4037, 0.9003, 0.9759], ["Se", 0.4028, 0.8999, 0.1132], ["W", 0.9033, 0.5658, 0.0444], ["Se", 0.5699, 0.234, 0.9769], ["Se", 0.5688, 0.2321, 0.1134], ["W", 0.0696, 0.9022, 0.0436], ["Se", 0.7362, 0.5659, 0.977], ["Se", 0.7384, 0.5675, 0.1134], ["W", 0.0672, 0.3988, 0.0455], ["Se", 0.737, 0.0677, 0.9764], ["Se", 0.7369, 0.0671, 0.1137], ["O", 0.3637, 0.891, 0.6734], ["Tb", 0.8789, 0.6762, 0.6658], ["O", 0.4973, 0.6725, 0.7791], ["O", 0.4073, 0.5596, 0.8811], ["Tb", 0.9304, 0.4317, 0.3839], ["Tb", 0.0492, 0.6813, 0.5528], ["Tb", 0.4646, 0.1564, 0.3146], ["Tb", 0.6412, 0.7355, 0.6118], ["O", 0.6608, 0.162, 0.5024], ["Tb", 0.8301, 0.8202, 0.7872], ["O", 0.2396, 0.041, 0.3114], ["Tb", 0.1116, 0.4518, 0.7754], ["O", 0.9714, 0.8653, 0.2544], ["O", 0.4396, 0.9322, 0.3584], ["O", 0.2616, 0.3734, 0.7776], ["Tb", 0.5647, 0.0715, 0.6418], ["O", 0.6884, 0.9195, 0.3067], ["O", 0.9037, 0.3291, 0.745], ["Tb", 0.1186, 0.7734, 0.7938], ["O", 0.2382, 0.4116, 0.2922], ["O", 0.7026, 0.571, 0.8337], ["O", 0.9498, 0.0819, 0.4942], ["O", 0.7801, 0.4626, 0.6967], ["Tb", 0.2617, 0.4514, 0.3862], ["O", 0.2335, 0.6738, 0.7487], ["O", 0.1004, 0.0907, 0.64], ["O", 0.6834, 0.0234, 0.7122], ["O", 0.0272, 0.9033, 0.8331], ["Tb", 0.0238, 0.9675, 0.5471], ["O", 0.0789, 0.8457, 0.6139], ["O", 0.1822, 0.222, 0.3793], ["O", 0.2392, 0.6726, 0.5631], ["O", 0.7192, 0.9146, 0.8336], ["O", 0.0191, 0.5993, 0.6425], ["Tb", 0.5626, 0.6924, 0.4308], ["Tb", 0.9007, 0.3778, 0.6522], ["O", 0.6323, 0.904, 0.4639], ["O", 0.9214, 0.3801, 0.2907], ["O", 0.1607, 0.4442, 0.6782], ["Tb", 0.4419, 0.7942, 0.5274], ["Tb", 0.5926, 0.4027, 0.4126], ["Tb", 0.4581, 0.4347, 0.8198], ["O", 0.1374, 0.8392, 0.3889], ["Tb", 0.7434, 0.3688, 0.5276], ["O", 0.9305, 0.6246, 0.3393], ["O", 0.9911, 0.6023, 0.2265], ["O", 0.4084, 0.1075, 0.5998], ["O", 0.4459, 0.9115, 0.8121], ["O", 0.571, 0.07, 0.2556], ["Tb", 0.963, 0.1294, 0.4073], ["O", 0.541, 0.6624, 0.5299], ["O", 0.2134, 0.0632, 0.4967], ["O", 0.0111, 0.2459, 0.8374], ["O", 0.9431, 0.0457, 0.7583], ["O", 0.3852, 0.3883, 0.6293], ["O", 0.5908, 0.9265, 0.5882], ["O", 0.1569, 0.5714, 0.355], ["Tb", 0.2065, 0.0491, 0.4072], ["O", 0.4098, 0.6421, 0.2278], ["Tb", 0.3877, 0.4996, 0.7059], ["Tb", 0.2322, 0.6676, 0.6553], ["O", 0.0717, 0.6297, 0.4611], ["O", 0.0557, 0.3578, 0.427], ["O", 0.7963, 0.1785, 0.3823], ["O", 0.6968, 0.6268, 0.2684], ["Tb", 0.809, 0.8256, 0.3202], ["Tb", 0.883, 0.0204, 0.6701], ["O", 0.9535, 0.4471, 0.5539], ["O", 0.692, 0.5711, 0.6124], ["Tb", 0.482, 0.8321, 0.7301], ["O", 0.827, 0.9176, 0.5884], ["Tb", 0.1423, 0.1129, 0.8026], ["Tb", 0.7983, 0.1499, 0.2954], ["Tb", 0.4177, 0.1137, 0.5123], ["O", 0.2174, 0.3686, 0.5372], ["Tb", 0.1294, 0.4824, 0.5022], ["Tb", 0.2478, 0.0104, 0.6609], ["O", 0.447, 0.168, 0.4071], ["O", 0.7956, 0.4657, 0.4436], ["O", 0.331, 0.6278, 0.4558], ["O", 0.7807, 0.8011, 0.6947], ["Tb", 0.1411, 0.5346, 0.2695], ["Tb", 0.5123, 0.7813, 0.8518], ["O", 0.9286, 0.6982, 0.7542], ["O", 0.6963, 0.2829, 0.6134], ["O", 0.0156, 0.5581, 0.8219], ["Tb", 0.9246, 0.712, 0.4253], ["Tb", 0.4317, 0.4437, 0.5319], ["Tb", 0.1521, 0.2942, 0.6174], ["Tb", 0.5726, 0.3659, 0.6592], ["O", 0.9622, 0.1165, 0.3052], ["Tb", 0.1778, 0.1939, 0.2913], ["Tb", 0.7956, 0.5032, 0.278], ["O", 0.4185, 0.3097, 0.2803], ["Tb", 0.4427, 0.1048, 0.7876], ["Tb", 0.4763, 0.5237, 0.2783], ["Tb", 0.1151, 0.8145, 0.2996], ["O", 0.457, 0.6499, 0.3456], ["O", 0.9411, 0.7697, 0.511], ["O", 0.9143, 0.1959, 0.6164], ["O", 0.53, 0.4406, 0.7376], ["O", 0.678, 0.239, 0.8217], ["O", 0.4982, 0.1699, 0.7067], ["O", 0.5417, 0.341, 0.5062], ["Tb", 0.2623, 0.7559, 0.4119], ["Tb", 0.4701, 0.826, 0.2925], ["Tb", 0.8046, 0.1218, 0.7895], ["O", 0.4511, 0.6889, 0.6609], ["O", 0.7125, 0.6545, 0.3928], ["O", 0.3903, 0.9208, 0.4759], ["Tb", 0.7815, 0.0624, 0.5401], ["O", 0.3641, 0.2162, 0.835], ["Tb", 0.8161, 0.4685, 0.7825], ["O", 0.2272, 0.0, 0.7545], ["O", 0.4412, 0.4646, 0.436], ["O", 0.9581, 0.9266, 0.3889], ["O", 0.2567, 0.762, 0.2658], ["Tb", 0.591, 0.0481, 0.423], ["O", 0.6649, 0.3432, 0.3353], ["H", 0.4143, 0.6734, 0.1912], ["H", 0.0309, 0.6707, 0.1988], ["H", 0.5599, 0.0806, 0.2172], ["H", 0.9167, 0.8074, 0.2251], ["H", 0.6661, 0.2395, 0.8608], ["H", 0.0108, 0.2669, 0.8755], ["H", 0.7342, 0.5888, 0.8711], ["H", 0.3175, 0.5038, 0.8954]]}, "definitions": "The barrier for holes is the channel's valence edge less the insulator's, and that for electrons is the insulator's conduction edge less the channel's. By our own rule, the glass's valence edge passes over one filled level for every 20 anions, which in oxides usually puts it 0.2 to 0.7 eV under the highest, and with nitrogen can put it further. Its conduction edge passes over up to as many empty levels that are spread over fewer than ten atoms.", "run_times": ["r²SCAN and HSE06 on the channel in our DFT code, 2 runs (3 to 12 atoms): 24 to 45 s each on 16 vCPUs (AMD EPYC, Intel Xeon).", "melt, quench and vibrations of the glass with PET-MAD, 6 runs (95 atoms): 2,027 to 2,539 s each on 4 vCPUs (AMD EPYC).", "r²SCAN relaxation of the glass in our DFT code, 6 runs (95 atoms): 109 to 561 s each on 16 vCPUs (AMD EPYC, Intel Xeon).", "levels of the glass in our DFT code, once with HSE06 and twice with dielectric-dependent PBE0, 6 runs (95 atoms): 208 to 405 s each on 16 vCPUs (AMD EPYC).", "melt and quench of the film with PET-MAD, 16 runs (127 atoms): 1,798 to 2,448 s each on 4 vCPUs (AMD EPYC).", "relaxation of the sheet on the film with PET-MAD and D3, 16 runs (163 atoms): 345 to 627 s each on 4 vCPUs (AMD EPYC).", "r²SCAN+rVV10 relaxation of the stack in our DFT code, 16 runs (163 atoms): 105 to 261 s each on 16 vCPUs (AMD EPYC, Intel Xeon)."]}